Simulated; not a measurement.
{"formula": "FePO4", "space_group": "P3_121", "property": "infrared spectrum", "method": {"name": "r²SCAN+U (U = 2.5 eV on Fe), from the harmonic vibrations at Γ and the Born charges, with those charges from Berry phases, and with the electronic permittivity in HSE06", "program": "dft", "known_error": "In our tests of r²SCAN on 200 measured infrared and Raman lines of 41 crystals, half of the frequencies were within 1.6% and nine in ten within 7%, soft ones worst, but no intensity was compared with a measurement; none of those tests was on a magnet."}, "notes": ["In our tests HSE06's electronic permittivity was 5% below the measured one in MnO, and 7 to 25% below PBEsol+U's in four oxides.", "By symmetry, the optical modes are 8A1, seen in Raman spectra alone; 9A2, seen in infrared spectra alone; and 17E, seen in both Raman and infrared spectra.", "Only a few kinds of bond are examined in naming a mode's motion, so it may also stretch others.", "The lines are at their harmonic, transverse frequencies. Stability away from Γ wasn't calculated. Intensities are areas, averaged over directions and for a mole of the formula as it's written. A relative one has the largest as 100, and is null where symmetry forbids the line. Brackets give the direction of the field that is absorbed. Only the main shares of the kinetic energy are given.", "The remaining notes are on the crystal's structure and ground state.", "A real form can lie above another if it is made at high pressure or temperature. DFT can also misrank two forms, as r²SCAN puts rutile above anatase, and hcp Co above bcc.", "In our tests on oxides, the gap in r²SCAN with a U missed measured ones by 0.5 eV on average, and was about as often too wide as too narrow.", "r²SCAN+U can choose the wrong magnetic order, or give one to a crystal that really has none."], "caution": "The crystal's structure or ground state is in some doubt; see the notes after the results.", "values": {"infrared_active_lines": 26, "strongest_line_cm-1": 1004, "its_intensity_km_per_mol": 2770, "total_intensity_km_per_mol": 6210, "highest_polar_longitudinal_frequency_cm-1": 1175, "lines": [{"frequency_cm-1": 43, "symmetry": "A2 (∥ c)", "relative_intensity": 0, "raman_active": false, "kinetic_energy": "O 51%, Fe 32%, P 17%"}, {"frequency_cm-1": 81, "symmetry": "E (⊥ c)", "relative_intensity": 0, "raman_active": true, "kinetic_energy": "O 48%, Fe 32%, P 21%", "motion": "shifts PO₄ groups"}, {"frequency_cm-1": 103, "symmetry": "E (⊥ c)", "relative_intensity": 0, "raman_active": true, "kinetic_energy": "O 83%, Fe 15%", "motion": "turns PO₄ groups"}, {"frequency_cm-1": 114, "symmetry": "A2 (∥ c)", "relative_intensity": 0, "raman_active": false, "kinetic_energy": "O 84%", "motion": "turns PO₄ groups"}, {"frequency_cm-1": 118, "symmetry": "A1", "relative_intensity": null, "raman_active": true, "kinetic_energy": "O 69%, P 29%", "motion": "shifts PO₄ groups"}, {"frequency_cm-1": 124, "symmetry": "E (⊥ c)", "relative_intensity": 0, "raman_active": true, "kinetic_energy": "O 73%, Fe 16%"}, {"frequency_cm-1": 162, "symmetry": "E (⊥ c)", "relative_intensity": 0, "raman_active": true, "kinetic_energy": "O 84%", "motion": "turns PO₄ groups"}, {"frequency_cm-1": 191, "symmetry": "A2 (∥ c)", "relative_intensity": 2, "raman_active": false, "kinetic_energy": "O 74%, Fe 22%", "motion": "turns PO₄ groups"}, {"frequency_cm-1": 197, "symmetry": "A1", "relative_intensity": null, "raman_active": true, "kinetic_energy": "Fe 76%, O 23%"}, {"frequency_cm-1": 244, "symmetry": "E (⊥ c)", "relative_intensity": 3, "raman_active": true, "kinetic_energy": "Fe 72%, O 27%"}, {"frequency_cm-1": 277, "symmetry": "A1", "relative_intensity": null, "raman_active": true, "kinetic_energy": "O 91%", "motion": "turns PO₄ groups"}, {"frequency_cm-1": 294, "symmetry": "E (⊥ c)", "relative_intensity": 0, "raman_active": true, "kinetic_energy": "O 80%, Fe 15%"}, {"frequency_cm-1": 364, "symmetry": "A2 (∥ c)", "relative_intensity": 3, "raman_active": false, "kinetic_energy": "O 50%, Fe 38%"}, {"frequency_cm-1": 364, "symmetry": "E (⊥ c)", "relative_intensity": 14, "raman_active": true, "kinetic_energy": "O 58%, Fe 34%"}, {"frequency_cm-1": 384, "symmetry": "E (⊥ c)", "relative_intensity": 3, "raman_active": true, "kinetic_energy": "O 79%"}, {"frequency_cm-1": 403, "symmetry": "A2 (∥ c)", "relative_intensity": 8, "raman_active": false, "kinetic_energy": "O 64%, Fe 29%"}, {"frequency_cm-1": 409, "symmetry": "A1", "relative_intensity": null, "raman_active": true, "kinetic_energy": "O 95%", "motion": "bends PO₄ groups"}, {"frequency_cm-1": 424, "symmetry": "E (⊥ c)", "relative_intensity": 4, "raman_active": true, "kinetic_energy": "O 90%", "motion": "bends PO₄ groups"}, {"frequency_cm-1": 432, "symmetry": "A1", "relative_intensity": null, "raman_active": true, "kinetic_energy": "O 95%", "motion": "bends PO₄ groups"}, {"frequency_cm-1": 459, "symmetry": "E (⊥ c)", "relative_intensity": 0, "raman_active": true, "kinetic_energy": "O 62%, Fe 34%"}, {"frequency_cm-1": 582, "symmetry": "E (⊥ c)", "relative_intensity": 2, "raman_active": true, "kinetic_energy": "O 55%, P 36%", "motion": "bends PO₄ groups"}, {"frequency_cm-1": 583, "symmetry": "A2 (∥ c)", "relative_intensity": 6, "raman_active": false, "kinetic_energy": "O 51%, P 35%", "motion": "bends PO₄ groups"}, {"frequency_cm-1": 622, "symmetry": "A2 (∥ c)", "relative_intensity": 0, "raman_active": false, "kinetic_energy": "O 56%, P 31%", "motion": "bends PO₄ groups"}, {"frequency_cm-1": 628, "symmetry": "E (⊥ c)", "relative_intensity": 6, "raman_active": true, "kinetic_energy": "O 68%, P 25%", "motion": "bends PO₄ groups"}, {"frequency_cm-1": 638, "symmetry": "A1", "relative_intensity": null, "raman_active": true, "kinetic_energy": "O 61%, P 29%", "motion": "bends PO₄ groups"}, {"frequency_cm-1": 651, "symmetry": "E (⊥ c)", "relative_intensity": 0, "raman_active": true, "kinetic_energy": "O 61%, P 27%", "motion": "bends PO₄ groups"}, {"frequency_cm-1": 998, "symmetry": "A2 (∥ c)", "relative_intensity": 8, "raman_active": false, "kinetic_energy": "O 64%, P 36%", "motion": "stretches P–O antisymmetrically"}, {"frequency_cm-1": 1004, "symmetry": "E (⊥ c)", "relative_intensity": 100, "raman_active": true, "kinetic_energy": "O 64%, P 36%", "motion": "stretches P–O antisymmetrically"}, {"frequency_cm-1": 1011, "symmetry": "A2 (∥ c)", "relative_intensity": 53, "raman_active": false, "kinetic_energy": "O 63%, P 36%", "motion": "stretches P–O antisymmetrically"}, {"frequency_cm-1": 1012, "symmetry": "E (⊥ c)", "relative_intensity": 8, "raman_active": true, "kinetic_energy": "O 65%, P 35%", "motion": "stretches P–O antisymmetrically"}, {"frequency_cm-1": 1013, "symmetry": "A1", "relative_intensity": null, "raman_active": true, "kinetic_energy": "O 66%, P 34%", "motion": "stretches P–O antisymmetrically"}, {"frequency_cm-1": 1040, "symmetry": "A1", "relative_intensity": null, "raman_active": true, "kinetic_energy": "O 100%", "motion": "stretches P–O symmetrically"}, {"frequency_cm-1": 1041, "symmetry": "E (⊥ c)", "relative_intensity": 3, "raman_active": true, "kinetic_energy": "O 97%", "motion": "stretches P–O symmetrically"}, {"frequency_cm-1": 1161, "symmetry": "E (⊥ c)", "relative_intensity": 0, "raman_active": true, "kinetic_energy": "O 63%, P 36%", "motion": "stretches P–O antisymmetrically"}]}, "structure": {"cell": {"a": 5.044, "c": 11.308}, "sites": [["Fe", "3a", 0.4571, 0, "1/3"], ["P", "3b", 0.455, 0, "5/6"], ["O", "6c", 0.0969, 0.6799, 0.2708], ["O", "6c", 0.1444, 0.7348, 0.7931]], "relaxed_in": "r²SCAN+U (U = 2.5 eV on Fe)", "starting_structure": "a measured one from the Crystallography Open Database"}, "ground_state": {"method": "r²SCAN+U", "program": "dft", "energy_above_hull_meV_per_atom": 16, "magnetic_order": "antiferromagnetic"}, "notes_on_the_results": {"notes": ["The Born charges, as means over directions and each element's atoms, are 3.22 for Fe, 4.43 for P and −1.91 for O. A line's dipole needn't follow from the mean Born charges, since their principal values run from −3.61 to −0.97 for O.", "The remaining notes are on the crystal's structure and ground state.", "The crystal lies 16 meV per atom above another structure of this formula, one from the Materials Project in space group P-1."]}, "run_times": {"this_property": ["r²SCAN+U finite-difference Γ-point phonons with their ground state (36 atoms, 25 k-points, spin-polarised): 11 min on 16 vCPUs (Intel Xeon).", "r²SCAN+U single point with Berry-phase polarisation, 19 runs (36 atoms, 50 k-points, spin-polarised): 11 to 95 s each on 16 vCPUs (Intel Xeon), summing to 19 min.", "HSE06 single point (36 atoms, 9 k-points, spin-polarised): 34 s on 16 vCPUs (Intel Xeon).", "HSE06 DFPT permittivity and Born charges with their ground state (36 atoms, 9 k-points, further k-points of its own for the field's response, spin-polarised): 3.6 min on 32 vCPUs (Intel Xeon).", "Together these used 9.9 vCPU-hours."]}}